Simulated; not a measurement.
{"formula": "K2ReH9", "space_group": "P-62m", "property": "elastic stiffness", "method": {"name": "r²SCAN, from the stresses under strains of about 1% with the atoms relaxed, at 0 K", "program": "dft", "known_error": "In our tests of r²SCAN on semiconductors and insulators without moments, the bulk modulus was typically 6% from the measured one (167 crystals), and the shear modulus 4%, mostly too high (57)."}, "notes": ["The constants are the independent ones, in Voigt's notation, with x along a and y in the plane of a and b.", "The first three moduli are a polycrystal's, as Hill's means of Reuss's and Voigt's bounds, and they give the sound speeds and the Debye temperature. The hydrostatic bulk modulus is a single crystal's, in the limit of zero pressure. The minimum conductivity is Cahill's estimate of what vibrations alone would carry in the same solid fully disordered, at high temperature, and isn't the crystal's.", "An elastically stable crystal can still have unstable vibrations.", "The values leave out spin–orbit coupling.", "The remaining notes are on the crystal's structure and ground state.", "The gap in r²SCAN is typically 20 to 30% too narrow, by our tests.", "With spin–orbit coupling a gap in r²SCAN is usually too narrow, so it needn't be nearer the real one than the gap without."], "structure": {"cell": {"a": 9.508, "c": 5.516}, "sites": [["K", "3f", 0.408, 0, 0], ["K", "3g", 0.7372, 0, 0.5], ["Re", "1a", 0, 0, 0], ["Re", "2d", "1/3", "2/3", 0.5], ["H", "3f", 0.8241, 0, 0], ["H", "6i", 0.1271, 0, 0.2155], ["H", "6k", 0.1435, 0.51, 0.5], ["H", "12l", 0.2228, 0.6909, 0.2786]], "relaxed_in": "r²SCAN", "starting_structure": "a measured one from the Crystallography Open Database"}, "values": {"bulk_modulus_GPa": 19.5, "shear_modulus_GPa": 9.5, "young_modulus_GPa": 24.5, "poisson_ratio": 0.29, "elastically_stable": true, "elastic_constants_GPa": {"C11": 33.3, "C12": 15.7, "C13": 12.0, "C33": 30.4, "C44": 9.9}, "density_g_per_cm3": 3.16, "hydrostatic_bulk_modulus_GPa": 19.4, "bulk_modulus_bounds_GPa": [19.4, 19.6], "shear_modulus_bounds_GPa": [9.5, 9.5], "universal_anisotropy_index": 0.05, "bulk_over_shear_modulus": 2.05, "young_moduli_along_x_y_z_GPa": [24.4, 24.4, 24.5], "linear_compressibilities_along_x_y_z_per_TPa": [15.3, 15.3, 20.8], "longitudinal_sound_speed_km_per_s": 3.19, "transverse_sound_speed_km_per_s": 1.74, "mean_sound_speed_km_per_s": 1.94, "debye_temperature_K": 252, "minimum_lattice_thermal_conductivity_W_per_m_K": 0.71}, "measured": ["Measured: density 3.07 g/cm³ (single crystal, observed density).", "Measured: density 3.07 g/cm³."], "ground_state": {"method": "r²SCAN", "program": "dft", "energy_above_hull_meV_per_atom": 0, "magnetic_order": "none"}, "run_times": {"this_property": ["r²SCAN relaxation in a fixed cell for the elastic constants, 5 runs (36 atoms, 54 k-points): from 17 s (3 steps) to 28 s (4 steps) on 16 vCPUs (AMD EPYC), summing to 1.8 min."]}}